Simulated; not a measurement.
{"formula": "Pd4Zn5Al", "space_group": "C2/m", "property": "Bader charges", "method": {"name": "r²SCAN, with Bader's analysis of the density", "program": "our DFT code", "known_error": "In our tests on over 100 crystals, our DFT code's and VASP's mean charges of an element differed by 0.01 e in the median, and by about 0.3 e at most, in perchlorates, where our DFT code's match a calculation with all the electrons."}, "notes": ["Sites are numbered by element in the order of the structure's list, and are given only where an element's atoms differ by 0.05 e or more.", "A Bader charge is not an oxidation state: in a salt it's usually smaller, and in an alloy it also counts how the atoms share the space.", "Our own script averages the atoms' charges, and gives any maximum of the density on a bond between two like atoms of a non-metal or metalloid to those atoms.", "Electrons between the atoms, as in an electride, count as an atom's unless the density has a maximum there."], "structure": {"cell": {"a": 12.783, "b": 4.29, "c": 5.305, "beta": 105.32}, "sites": [["Pd", "4i", 0.1959, 0, 0.799], ["Pd", "4i", 0.4033, 0, 0.6008], ["Zn", "2a", 0, 0, 0], ["Zn", "4i", 0.2028, 0, 0.3032], ["Zn", "4i", 0.3979, 0, 0.0945], ["Al", "2c", 0, 0, 0.5]], "relaxed_in": "r²SCAN", "starting_structure": "a calculated one from the Alexandria database"}, "values": {"mean_charges_e": {"Pd": -0.83, "Zn": 0.32, "Al": 1.73}, "charges_of_unlike_sites_e": {"Pd1": -0.74, "Pd2": -0.91, "Zn1": -0.03, "Zn2": 0.42, "Zn3": 0.38}, "mean_basin_volumes_Å3": {"Pd": 18.1, "Zn": 12.1, "Al": 7.1}}, "ground_state": {"method": "r²SCAN", "program": "our DFT code", "energy_above_hull_meV_per_atom": 48, "magnetic_order": "none"}, "run_times": {"this_property": ["Our DFT code, r²SCAN single point with Bader charges (10 atoms, 768 k-points): 26 s on 16 vCPUs (AMD EPYC)."]}}